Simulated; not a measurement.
{"formula": "Ba2NiTcO6", "space_group": "R-3m", "property": "relaxed structure and formation energy", "method": {"name": "r²SCAN+U (U = 2.4 eV on Ni)", "program": "dft", "known_error": "On oxides and halides with a U in our tests, it missed measured formation enthalpies by 0.03 eV per atom and volumes by 1% on average. Its competing phases and elements may have used any of our builds. Put on one zero, their energies agreed within 0.13 meV per atom in nine of ten, but about one magnetic run in fifty ended in another state."}, "notes": ["A learned potential took the relaxation's first steps, and DFT finished it. No distortion of lower symmetry was looked for, except any that an order of spins or orbitals brings, so the crystal may be unstable against one.", "The hull is built from a list of measured and predicted phases of these elements, in the same method. Most of those were relaxed by a learned potential and then loosely by DFT, which in a few left the potential's cell as it was.", "The energies of the metals with a U, and of O₂, F₂ and Cl₂, each have a shift that is fitted to measured formation enthalpies.", "The density takes Tc's mass number as 98.", "A label such as Ba1 counts that element's sites, in the structure's order.", "The formation energy is relative to bcc Ba, Ni's fitted energy, hcp Tc and O₂'s fitted energy.", "Technetium has no stable isotope, so this crystal is radioactive.", "r²SCAN+U can choose the wrong magnetic order, or give one to a crystal that really has none."], "caution": "Some of these results are doubtful; see the notes after them.", "structure": {"cell": {"a": 5.757, "c": 28.22}, "sites": [["Ba", "6c", 0, 0, 0.1273], ["Ba", "6c", 0, 0, 0.2857], ["Ni", "6c", 0, 0, 0.4073], ["Tc", "3a", 0, 0, 0], ["Tc", "3b", 0, 0, 0.5], ["O", "18h", 0.1543, 0.8457, 0.4593], ["O", "18h", 0.1584, 0.8416, 0.0383]], "relaxed_in": "r²SCAN+U (U = 2.4 eV on Ni)", "before_relaxation": {"source": "a calculated one from the Alexandria database", "space_group": "R-3m", "cell": {"a": 5.823, "c": 28.6}, "sites": [["Ba", "6c", 0, 0, 0.1276], ["Ba", "6c", 0, 0, 0.2852], ["Ni", "6c", 0, 0, 0.4075], ["Tc", "3a", 0, 0, 0], ["Tc", "3b", 0, 0, 0.5], ["O", "18h", 0.1548, 0.8452, 0.4591], ["O", "18h", 0.158, 0.842, 0.0387]]}}, "values": {"formation_energy_eV_per_atom": -2.292, "energy_above_hull_meV_per_atom": 17, "band_gap_eV": 0.19, "gap_is_direct": false, "least_direct_gap_eV": 0.25, "density_g_per_cm3": 6.49, "volume_Å3_per_atom": 13.5, "magnetic_order": "ferromagnetic", "kind_of_order_is_decided_in_this_method": false, "net_moment_μB_per_formula_unit": 3.0, "dimensions_of_bonding": 3, "is_polar": false, "nearest_neighbours_Å": {"Tc–O": 1.91, "Ni–O": 2.01, "Ba–O": 2.84}, "neighbours": {"Ba1 and Ba2": "12 O at 2.84 to 2.99 Å", "Ni": "6 O (3 at 2.01 and 3 at 2.12 Å) [NiO₆ octahedron, angles 78 to 97°]", "Tc1 and Tc2": "6 O at 1.91 to 1.92 Å [TcO₆ octahedron]", "O1 and O2": "1 Tc at 1.91 to 1.92 Å, 1 Ni at 2.01 to 2.12 Å (Tc–O–Ni 80 to 176°) and 4 Ba at 2.84 to 2.99 Å"}, "shortest_distances_of_other_pairs_Å": {"Ni–Tc": 2.61, "Ba–Ni": 3.41, "Ba–Tc": 3.5, "Ba–Ba": 4.0}, "lowest_mixture_of_other_formulas": [{"formula": "Ba2TcO5", "space_group": "Pnma", "share_of_atoms": 0.8, "formation_energy_eV_per_atom": -2.558, "structure_is_by_analogy": true}, {"formula": "NiO", "space_group": "Fm-3m", "share_of_atoms": 0.2, "formation_energy_eV_per_atom": -1.234, "structure_is_from": "the Materials Project"}], "energy_above_that_mixture_meV_per_atom": 2}, "notes_on_the_results": {"notes": ["Through its 12 O, Ba1 shares faces with 7 Ba, 3 Ni and 4 Tc, and corners with 9 Ba and 3 Ni. Through its 12 O, Ba2 shares faces with 7 Ba, 4 Ni and 3 Tc, and corners with 9 Ba and 3 Tc. Through its 6 O, Ni shares faces with 7 Ba and 1 Tc, and corners with 3 Ba and 3 Tc. Through its 6 O, Tc1 shares faces with 8 Ba, and corners with 6 Ni. Through its 6 O, Tc2 shares faces with 6 Ba and 2 Ni, and corners with 6 Ba.", "The crystal lies 17 meV per atom above another structure of this formula, one from our own calculations in space group Fm-3m. That structure has a formation energy of −2.309 eV per atom and 13.0 Å³ per atom, and is listed with 10 atoms in its primitive cell. On its own mesh of k-points, that structure's gap is zero in r²SCAN+U (a full calculation may find another magnetic order, and a gap that differs by about 1 eV).", "The relaxed crystal is itself among the listed phases, one from Alexandria.", "The magnetic order is undecided, since the lowest states are too close to rank with confidence.", "Occupations of the d shells' natural orbitals, out of 1 for each spin, with U = 2.4 eV on Ni: Ni, majority 1.00, 0.99 × 4 and minority 0.99 × 2, 0.98, 0.16 × 2.", "The electrons with a U may settle in several states, and this is the lowest that a search found in this cell.", "The band gap is indirect, from a point near k = (0.37, 0.21, 0.53) to the zone-boundary point k = (0, 0.5, 1). Both edges of the gap belong to the majority spin. The least direct gap within one spin lies at a point near k = (0.23, 0.23, 0). Here k is in the reciprocal axes of the conventional cell.", "The crystal has moments on Tc, which has no U, and in our tests on such compounds so narrow a gap in r²SCAN+U was typically a seventh of HSE06's."]}, "run_times": {"relaxation_and_ground_state": ["The learned potential PET-OMat, first guess at the structure, which DFT may not use (20 atoms): 9 s on 4 vCPUs (AMD EPYC).", "r²SCAN+U single point, 12 runs (20 atoms): from 11 s (64 k-points, light settings) to 46 s (64 k-points, spin-polarised, light settings) on 4 vCPUs (Intel Xeon), summing to 5.4 min.", "r²SCAN+U single point, 15 runs (spin-polarised): from 13 s (20 atoms, 128 k-points, light settings) to 78 s (40 atoms, 64 k-points, light settings) on 16 vCPUs, summing to 8.4 min.", "r²SCAN+U search for the lowest filling of the orbitals, 2 runs (20 atoms, 16 k-points, spin-polarised, light settings): 30 s to 2.5 min each on 4 vCPUs (Intel Xeon).", "r²SCAN+U relaxation, 2 runs (spin-polarised): 13 s (20 atoms, 64 k-points, 5 steps) and 41 s (40 atoms, 49 k-points, 6 steps) on 16 vCPUs (Intel Xeon).", "r²SCAN+U single point (40 atoms, 32 k-points, spin-polarised, light settings): 33 s on 16 vCPUs (Intel Xeon).", "r²SCAN+U single point with band energies, 2 runs (20 atoms, 196 k-points, spin-polarised): 17 s (bands at 21 k-points) and 44 s (bands at 71 k-points) on 16 vCPUs (Intel Xeon).", "Together these used 3.5 vCPU-hours."]}}